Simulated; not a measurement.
{"formula": "Ag3Mg2RuO6", "space_group": "C2/m", "property": "lattice thermal conductivity", "of": {"temperature_K": 300}, "method": {"name": "harmonic phonons by finite displacements in r²SCAN", "program": "Our DFT code for the forces and phonopy 4.13 for the interpolation, with our own scripts for the force constants and sums", "known_error": "In our tests of r²SCAN, 11 of 136 crystals with a measured structure had an imaginary mode, and in 7 crystals whose lowest mode was at 20i to 73i cm⁻¹, VASP's lay within 9 cm⁻¹ of it."}, "notes": ["Wavevectors q are in the reciprocal axes of the conventional cell.", "The remaining notes are on the crystal's structure and ground state.", "r²SCAN can choose the wrong magnetic order, or give one to a crystal that really has none."], "caution": "Some of these results are doubtful; see the notes after them.", "values": {"conductivity_W_per_m_K": null}, "structure": {"cell": {"a": 5.283, "b": 8.993, "c": 6.422, "beta": 113.26}, "sites": [["Ag", "2a", 0, 0, 0], ["Ag", "4g", 0, 0.3306, 0], ["Mg", "4h", 0, 0.3341, 0.5], ["Ru", "2c", 0, 0, 0.5], ["O", "4i", 0.4003, 0, 0.6832], ["O", "8j", 0.0752, 0.1587, 0.3218]], "relaxed_in": "r²SCAN", "starting_structure": "a calculated one from the Alexandria database"}, "ground_state": {"method": "r²SCAN", "program": "our DFT code", "energy_above_hull_meV_per_atom": 24, "magnetic_order": "antiferromagnetic"}, "notes_on_the_results": {"notes": ["No conductivity was calculated, since the Boltzmann equation needs every phonon to be real.", "There are imaginary modes at 1 of the 6 wavevectors that were calculated. The lowest calculated mode is 80i cm⁻¹ at q = (0, 0, 1/2). It has 45% of its kinetic energy on O, 37% on Ru and 17% on Mg, and moves the atoms mostly along b. O moves furthest. So the crystal would distort at 0 K, unless zero-point motion prevents it. Heat can make such a structure stable, which harmonic phonons can't show.", "The remaining notes are on the crystal's structure and ground state.", "Started from a learned potential's guess instead, DFT relaxes the crystal into another form, with space group C2/m and 12.48 Å³ per atom, which is 98 meV per atom lower, and which the energy above the hull doesn't count.", "Without a U, the gap in r²SCAN of a compound with moments on an open d shell can be several times too narrow.", "The ground state leaves out spin–orbit coupling, which is strong on Ru, and can change or remove the moments, and with them the order and any gap."]}, "run_times": {"this_property": ["Our DFT code, r²SCAN single point, 99 runs (spin-polarised): from 68 s (24 atoms, 252 k-points) to 11 min (48 atoms, 126 k-points) on 16 vCPUs, summing to 5.0 h.", "Our DFT code, PBEsol+U single point (24 atoms, 36 k-points, spin-polarised): 16 s on 4 vCPUs (AMD EPYC).", "Our DFT code, PBEsol+U single point, 2 runs (24 atoms, spin-polarised): 16 s (147 k-points) and 28 s (192 k-points) on 16 vCPUs (AMD EPYC).", "Our DFT code, PBEsol+U relaxation (24 atoms, 72 k-points, spin-polarised, 7 steps): 53 s on 16 vCPUs (Intel Xeon).", "Our DFT code, PBEsol+U single point with band energies, 2 runs (24 atoms, 147 k-points, spin-polarised): 17 s (bands at 19 k-points) and 31 s (bands at 139 k-points) on 16 vCPUs (AMD EPYC).", "Our DFT code, PBEsol+U DFPT permittivity and Born charges with their ground state (24 atoms, 147 k-points, further k-points of its own for the field's response, spin-polarised): 3.2 min on 16 vCPUs (AMD EPYC).", "phonopy, phonon spectrum and thermal properties from given force constants (12 atoms): 11 s on 4 vCPUs (Intel Xeon).", "phonopy, phonon density of states from given force constants (12 atoms): 6 s on 4 vCPUs (Intel Xeon).", "Together these used 82 vCPU-hours."]}}